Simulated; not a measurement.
{"formula": "Bi2MnScO6", "space_group": "C2/c", "property": "effective masses", "method": {"name": "r²SCAN+U without spin–orbit coupling or phonons, as the bare bands' conductivity masses, averaged over each edge's carriers at 300 K", "program": "The DFT code and BoltzTraP2 26.3.1"}, "notes": ["A carrier's mass is the harmonic mean over directions.", "The distance to the next band is the least at one k-point, among the states within 0.1 eV of the edge.", "The masses are averaged over magnetic domains.", "Spin–orbit coupling on its heavy atoms can change the masses markedly.", "The moments are held in their order, which a real crystal may have lost at 300 K. Another order, even of nearly the same energy, can halve or double a heavy mass.", "These masses can depend strongly on the U, and with the same U two codes differed by a quarter in one of our tests. Real carriers in such a crystal may hop as small polarons, which are left out.", "The remaining notes are on the crystal's structure and ground state.", "In our tests on oxides, the gap in r²SCAN with a U missed measured ones by 0.5 eV on average, and was about as often too wide as too narrow.", "r²SCAN+U can choose the wrong magnetic order, or give one to a crystal that really has none."], "caution": "Some of these results are doubtful; see the notes after them.", "structure": {"cell": {"a": 9.613, "b": 5.8, "c": 9.829, "beta": 107.38}, "sites": [["Bi", "8f", 0.1349, 0.213, 0.6241], ["Mn", "4c", 0.25, 0.25, 0], ["Sc", "4e", 0, 0.2213, 0.25], ["O", "8f", 0.094, 0.1651, 0.0846], ["O", "8f", 0.1516, 0.065, 0.8379], ["O", "8f", 0.1565, 0.4241, 0.3792]], "relaxed_in": "r²SCAN+U (U = 1.7 eV on Mn)", "starting_structure": "a calculated one from the Materials Project"}, "values": {"electron_mass_mₑ": 7.3, "electron_masses_by_direction_mₑ": {"at 3° from c": 4.0, "along b": 12, "at 3° from the normal to the bc plane": 13}, "electron_density_of_states_mass_mₑ": 9.3, "effective_density_of_conduction_states_at_300_K_per_cm3": 7.1e+20, "distance_to_the_next_conduction_band_of_its_spin_eV": 0.02, "hole_mass_mₑ": 7.8, "hole_masses_by_direction_mₑ": {"at 14° from [101]": 5.8, "along b": 8.8, "at 15° from [10−1]": 9.9}, "hole_density_of_states_mass_mₑ": 9.3, "effective_density_of_valence_states_at_300_K_per_cm3": 7.1e+20, "distance_to_the_next_valence_band_of_its_spin_eV": 0.01}, "ground_state": {"method": "r²SCAN+U", "program": "dft", "energy_above_hull_meV_per_atom": 33, "magnetic_order": "antiferromagnetic", "kind_of_order_is_decided_in_this_method": false}, "notes_on_the_results": {"notes": ["The gap of these bands, 1.91 eV, is well under HSE06's, 3.32, but HSE06 can overstate the gaps of such compounds, so either may be the nearer.", "The magnetic cell is twice as large as the crystal's primitive cell. That folds the bands, so the next band can be the same one, brought from another wavevector.", "The remaining notes are on the crystal's structure and ground state.", "The magnetic order is undecided, since the lowest states are too close to rank with confidence.", "The gap depends on the order: in r²SCAN+U and on the same k-points, another state, with a net moment of 4.0 μB per formula unit, has a gap that is 0.12 eV narrower."], "on_the_method": {"known_error": "We have no test on magnets or on bands as narrow as its electrons' and holes', whose masses depend strongly on the functional and the U, and whose real carriers often hop as small polarons."}}, "run_times": {"this_property": ["r²SCAN+U single point with band energies, 8 runs (40 atoms, 96 k-points, spin-polarised): from 62 s (bands at 2 k-points) to 3.4 min (bands at 303 k-points) on 16 vCPUs (AMD EPYC), summing to 19 min.", "BoltzTraP2, band interpolation and Boltzmann transport (40 atoms, 10 bands, 365 irreducible k-points): 6 s on 4 vCPUs (AMD EPYC).", "Together these used 5.2 vCPU-hours."]}}